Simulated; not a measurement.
{"formula": "NiPd5Al6", "space_group": "Immm", "property": "orbital make-up of the electronic states", "method": {"name": "r²SCAN, with Löwdin's projections of the states", "program": "our DFT code", "known_error": "In our tests on 61 crystals, our DFT code and VASP agreed within 0.05 eV on a centre and 1 point on a share nine times in ten, but another choice of orbitals often changes a share by 10 to 60% of itself, and typically moves a centre by 0.1 eV, or by 0.3 for an early metal's d and 0.7 for a metal's p."}, "notes": ["Our DFT code projects the states on free atoms' orbitals, made orthogonal by Löwdin's method, and our own script averages over energy, so counts and shares are approximate.", "A shell's centre is the mean energy of the middle 80% of its filled states, over all its element's atoms, and its marks are the means around their 10% and 90% points. Its count includes its share of the bonds, so a formally empty shell has one too.", "Energies are from the Fermi level, and states are counted down to −12 eV, or −17 for Al 3p. A shell may have gaps between its marks, so its centre is a mean and needn't be a level. Weight in a distant band can pull a mark far out, and the centre too.", "Densities of states are of both spins, and are converged to about 5%, except beside narrow peaks and in dips. Those at the Fermi level are averaged over about 0.1 eV, so beside a steep edge they take in its tail.", "The rest of the states lies in shells that aren't named, such as most elements' outer s, or in no orbital, as between the atoms. Most metals' empty p shells aren't projected on, so their neighbours' counts and shares take in part of that weight."], "structure": {"cell": {"a": 4.278, "b": 6.04, "c": 12.839}, "sites": [["Ni", "2a", 0, 0, 0], ["Pd", "2d", 0.5, 0, 0.5], ["Pd", "4i", 0, 0, 0.3331], ["Pd", "4j", 0.5, 0, 0.1697], ["Al", "4h", 0, 0.2616, 0.5], ["Al", "8l", 0, 0.2437, 0.1617]], "relaxed_in": "r²SCAN", "starting_structure": "a calculated one from the Alexandria database"}, "values": {"filled_shells": {"Ni 3d": {"electrons_per_atom": 9.0, "centre_eV": -2.09, "lower_mark_eV": -3.5, "upper_mark_eV": -0.8}, "Pd 4d": {"electrons_per_atom": 9.4, "centre_eV": -4.21, "lower_mark_eV": -6.1, "upper_mark_eV": -2.3}, "Al 3p": {"electrons_per_atom": 2.2, "centre_eV": -4.38, "lower_mark_eV": -8.1, "upper_mark_eV": -0.7}}, "states_at_the_fermi_level_per_eV_per_atom": 0.32, "mean_states_per_eV_per_atom_in_ranges_from_the_fermi_level": {"−1.5 to 0 eV": 0.41, "−0.3 to 0 eV": 0.34, "0 to 0.3 eV": 0.29, "0 to 1.5 eV": 0.23}, "shares_at_the_fermi_level_percent": {"Al 3p": 45, "Pd 4d": 25, "Ni 3d": 13, "the rest": 17}, "states_at_the_fermi_level_per_eV_per_atom_of_its_element": {"Ni 3d": 0.49, "Pd 4d": 0.19, "Al 3p": 0.28}}, "ground_state": {"method": "r²SCAN", "program": "our DFT code", "energy_above_hull_meV_per_atom": 42, "magnetic_order": "none"}, "notes_on_the_results": {"notes": ["Within 1.5 eV of the Fermi level the density of states, per eV and atom and averaged over about 0.1 eV, is highest (0.64) at −0.90 eV. It stays above half of that from −1.18 to −0.12 eV. Within 1.5 eV of the Fermi level it is lowest (0.16) at the upper end of that range.", "The remaining notes are on the crystal's structure and ground state.", "The crystal's relaxation began in space group C2/m with 12 atoms in the primitive cell, and ended within 0.03 Å of the higher symmetry of space group Immm."]}, "run_times": {"this_property": ["Our DFT code, r²SCAN single point with density of states (12 atoms, 441 k-points, 2,304-point k-mesh for the density of states): 34 s on 16 vCPUs (AMD EPYC)."]}}